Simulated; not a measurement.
{"formula": "CaNi3PtB", "space_group": "P6/mmm", "property": "electric field gradients and quadrupole couplings", "method": {"name": "r²SCAN", "program": "our DFT code", "known_error": "These runs use's own PAW data, which differ from the ground state's."}, "notes": ["The gradients are for atoms at rest. Vzz is the tensor's principal value of largest size. A coupling is the size of eQVzz/h, for the isotope's tabulated quadrupole moment Q (Stone, IAEA, INDC(NDS)-0833, 2021). A site's number counts its element's sites in the structure's order.", "Spin–orbit coupling is left out, which can move the gradients at and beside Pt. In our tests it moved some heavy elements' by next to nothing, and Bi's in Bi₂Se₃ by over half.", "We haven't compared a gradient at Pt with measurement, so the known error doesn't cover it."], "caution": "Some of these results are doubtful; see the notes after them.", "values": {"sites": {"Ca1": {"Vzz_1e21_V_per_m2": 4.88, "asymmetry": 0.0, "isotope": "43Ca", "quadrupole_coupling_size_MHz": 4.81, "highest_NQR_line_MHz": 1.03}, "Ca2": {"Vzz_1e21_V_per_m2": 4.1, "asymmetry": 0.0, "isotope": "43Ca", "quadrupole_coupling_size_MHz": 4.05, "highest_NQR_line_MHz": 0.868}, "Ni": {"Vzz_1e21_V_per_m2": -2.4, "asymmetry": 0.03, "isotope": "61Ni", "quadrupole_coupling_size_MHz": 9.42, "highest_NQR_line_MHz": 4.71}, "Pt": {"Vzz_1e21_V_per_m2": -10.1, "asymmetry": 0.0, "Vzz_axis": "along c"}, "B": {"Vzz_1e21_V_per_m2": -0.44, "asymmetry": 0.0, "isotope": "11B", "quadrupole_coupling_size_MHz": 0.437, "highest_NQR_line_MHz": 0.218}}}, "structure": {"cell": {"a": 5.094, "c": 6.99}, "sites": [["Ca", "1a", 0, 0, 0], ["Ca", "1b", 0, 0, 0.5], ["Ni", "6i", 0.5, 0, 0.3075], ["Pt", "2c", "1/3", "2/3", 0], ["B", "2d", "1/3", "2/3", 0.5]], "relaxed_in": "r²SCAN", "starting_structure": "a calculated one from the Open Quantum Materials Database"}, "ground_state": {"method": "r²SCAN", "program": "our DFT code", "energy_above_hull_meV_per_atom": 47, "magnetic_order": "none"}, "notes_on_the_results": {"notes": ["By Löwdin's projections in our DFT code, Pt's d orbitals hold 9.13 electrons, and dxy + dx²−y² − (dxz + dyz)/2 − dz² is +0.17, with z along the axis of Vzz. These counts move charge from anions to cations, so they compare only between sites with like neighbours, and to about 0.03 electron. A positive imbalance makes Vzz more positive, but uneven p orbitals, which aren't counted, often outweigh it.", "The gradient at Pt is what is left of large parts that cancel.", "The gradient at Ni is less sure than the known error says. In our repeats of gradients over 0.3 × 10²¹ V/m² that passed our other checks, our DFT code's and VASP's sizes differed by over a quarter at 17 of 48 sites of Ni, against 4% of the sites of most other elements.", "At Ca1, Ca2, Ni and B, a coarser mesh of k-points may change the gradient by up to a quarter, or by 0.04 × 10²¹ V/m² where it is small."]}, "run_times": {"this_property": ["Our DFT code, r²SCAN single point with electric field gradients (12 atoms, 1,521 k-points): 47 s on 4 vCPUs (Intel Xeon).", "Our DFT code, r²SCAN single point with electric field gradients on a coarser k-mesh as a check (12 atoms, 700 k-points): 27 s on 4 vCPUs (Intel Xeon).", "Our DFT code, r²SCAN single point (12 atoms, 700 k-points): 28 s on 4 vCPUs (AMD EPYC).", "Together these used 6.8 vCPU-minutes."]}}